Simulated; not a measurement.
{"material": "amorphous Si₆₇H₂₀C₁₃ at 2.402 g/cm³", "nominal_atomic_percent": {"C": 13.0, "H": 20.0, "Si": 67.0}, "how_its_cells_were_made": "Learned potentials (NEPs) cooled 6 melts of about 115 atoms (starting temperature 2800 to 3500 K) at 6.1 to 25 K/ps, at the stated density. Of several coolings of each, the amorphous one of lowest energy was annealed by the learned potential PET-MAD. The amorphous ones were 6 from NEP89. VASP, in r²SCAN+rVV10 without spin, then relaxed each glass's atoms at 0 K. Springs hindered gas molecules from forming while it was hot. The density is an input. So fast a quench leaves far more dangling bonds than a real film has, and the composition may really crystallise or unmix.", "caution": "Some of these results are doubtful; see the notes after them.", "remarks": ["Some of these results are doubtful; see the notes after them."], "cell": "Number 2 of 6. One cell's values scatter about the glass's.", "atoms_in_the_cell": {"C": 15, "H": 22, "Si": 76}, "structure": {"method": "A learned potential's quench, last relaxed in r²SCAN+rVV10 by our DFT code.", "cubic_cell_side_angstrom": 11.734, "positions_angstrom": {"C": [[0.56, 9.37, 10.26], [0.98, 10.34, 7.39], [3.41, 10.63, 9.15], [10.59, 6.96, 9.24], [11.42, 7.56, 6.71], [8.25, 7.69, 7.46], [2.12, 1.39, 8.24], [4.13, 7.63, 7.23], [2.76, 7.75, 7.96], [4.67, 10.39, 5.97], [2.29, 8.23, 5.3], [9.88, 9.9, 8.25], [7.35, 8.4, 8.52], [3.65, 11.56, 6.17], [4.99, 5.64, 0.82]], "H": [[4.92, 7.95, 7.9], [4.05, 11.39, 9.61], [5.22, 10.27, 6.92], [1.91, 2.02, 7.38], [8.06, 6.61, 7.41], [4.36, 6.58, 7.0], [9.74, 3.55, 9.33], [5.41, 4.88, 1.47], [6.69, 7.1, 5.44], [1.19, 1.37, 8.82], [4.98, 6.58, 1.37], [6.44, 8.79, 8.06], [4.24, 7.5, 10.99], [0.41, 4.17, 10.0], [8.01, 8.08, 6.47], [4.08, 9.82, 8.88], [11.71, 9.78, 4.96], [2.89, 8.37, 8.84], [9.74, 5.87, 5.49], [5.65, 5.77, 11.7], [10.25, 6.88, 2.24], [1.81, 8.64, 4.42]], "Si": [[3.22, 1.78, 11.67], [8.35, 3.13, 0.0], [9.74, 5.47, 2.35], [7.46, 0.3, 9.3], [8.84, 1.27, 7.61], [7.74, 2.68, 6.16], [9.26, 6.86, 10.5], [6.4, 5.67, 5.12], [3.19, 8.64, 2.26], [1.3, 6.41, 0.21], [11.16, 0.8, 10.07], [8.32, 9.85, 9.29], [3.71, 8.68, 0.0], [2.07, 6.15, 8.64], [2.11, 4.67, 6.74], [5.42, 2.13, 0.32], [2.93, 0.66, 4.53], [11.53, 6.04, 7.87], [6.48, 3.33, 10.34], [8.95, 2.38, 4.15], [6.58, 0.19, 11.58], [11.31, 11.57, 2.83], [6.1, 10.73, 4.72], [11.71, 10.93, 5.92], [5.73, 1.92, 2.75], [2.52, 11.37, 7.68], [7.2, 7.55, 2.59], [0.03, 0.56, 0.65], [2.63, 3.31, 1.61], [11.61, 3.87, 6.94], [10.56, 2.54, 8.6], [3.34, 2.25, 9.41], [9.55, 10.96, 6.71], [7.65, 3.16, 2.3], [4.09, 8.62, 5.6], [1.08, 7.65, 2.17], [11.47, 4.11, 3.02], [9.62, 5.05, 0.09], [3.11, 10.95, 2.66], [7.6, 5.32, 3.15], [7.05, 8.22, 0.35], [4.98, 7.83, 3.54], [2.45, 6.3, 5.07], [0.65, 6.05, 3.74], [10.04, 8.11, 7.85], [11.1, 2.87, 4.88], [11.54, 10.45, 8.91], [0.42, 2.85, 1.24], [3.27, 5.13, 0.29], [2.24, 11.6, 0.6], [0.07, 4.5, 11.43], [5.56, 9.99, 0.46], [4.38, 5.58, 3.95], [11.17, 9.92, 0.02], [7.03, 7.14, 9.91], [8.99, 9.29, 11.45], [9.05, 0.15, 3.34], [10.67, 6.97, 5.06], [4.69, 1.36, 6.61], [3.52, 4.66, 9.71], [5.8, 5.21, 9.15], [8.45, 11.35, 1.1], [0.45, 7.52, 10.1], [8.37, 10.21, 4.84], [6.33, 1.28, 5.03], [11.14, 9.27, 2.31], [1.35, 8.52, 6.87], [2.31, 10.04, 10.6], [3.83, 3.01, 3.67], [6.14, 4.28, 6.94], [5.59, 1.68, 8.82], [0.64, 0.95, 4.61], [9.29, 8.42, 3.64], [4.02, 3.46, 6.09], [5.41, 11.24, 2.51], [9.08, 1.01, 11.1]]}}, "density": {"method": "It's an input.", "g_per_cm3": 2.4}, "pressure": {"method": "The static pressure at that density, in r²SCAN+rVV10 by our DFT code.", "known_error": "It was within 1.5 GPa of VASP's in 19 films. It depends on the quench, and isn't a prediction of a deposited film's stress.", "gpa": 3.7}, "thermal_conductivity": {"method": "Calculated by the harmonic theory of Allen and Feldman, in r²SCAN+rVV10 without spin, by our plane-wave PAW DFT code. That relaxed the cell's atoms again at its volume, to 0.003 eV/Å, and found its force constants by perturbation theory, at 500 eV and the k-point (¼, ¼, ¼). They were interpolated to 4×4×4 wavevectors. The long-ranged forces of the Born charges are left out in this cell, where the filled and empty levels at that k-point, which may be a defect's, lie within 0.5 eV, and the levels there are smeared by 0.05 eV. A mode's diffusivity sums its couplings to the others by the heat flux, and we gave that sum's delta function a Gaussian's standard deviation of 1.2 meV, which is four spacings of the lower half of the modes. The modes have Bose–Einstein statistics, and the structure is frozen at every temperature. Anharmonicity, the long free paths of sound waves, any electrons' heat and a film's interfaces are left out.", "known_error": "It failed its check, and can read far too low. For 17 films of silicon nitride, silicon and carbon at room temperature, it gave a median 0.7 of the measured value, and 0.4 to 1.0 for eight in ten. It told them apart no better than one constant does. Hydrogenated silicon came out at a third of the measured value, and a bulk diamond-like carbon at under a tenth. Three carbon films read 0.8 to 1.5 at room temperature, and 0.4 to 0.9 at 100 K.", "cautions": ["Some of these results are doubtful; see the notes after them."], "at_300_k_w_per_m_k": 0.667, "along_x_y_and_z_at_300_k_w_per_m_k": [0.612, 0.66, 0.73], "by_temperature_w_per_m_k": {"100 K": 0.38, "150 K": 0.511, "200 K": 0.589, "250 K": 0.637, "300 K": 0.667, "400 K": 0.702, "500 K": 0.72, "600 K": 0.73}, "notes_on_the_results": {"cautions": ["In this cell, halving or doubling the Gaussian changes the value at 100 K by 15%."]}}, "notes_on_the_results": {"caution": ["Some or all of this glass's cells have partly unmixed, into domains about as wide as a cell. So the values can depend on the cell's size, and needn't be a uniform glass's."], "remarks": ["The cells together hold free molecules, which a real film might lose: 1 C2H6."]}, "run_times": ["r²SCAN+rVV10 relaxation, perturbation theory and Allen–Feldman sums in our DFT code (113 atoms): 741 s on 16 vCPUs (AMD EPYC)."]}